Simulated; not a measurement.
{"formula": "NbNiRhCu", "space_group": "I-4m2", "property": "optical response and colour of a metal", "method": {"name": "r²SCAN", "program": "dft", "known_error": "In our tests on 21 metals, its reflectance near 633 nm missed the measured one by 4 percentage points in the median, but by 19 to 28 in copper, TiN and AuAl₂, and in an earlier test by 38 in VN."}, "notes": ["The spectrum is that of independent particles, without local fields or spin–orbit coupling. The free electrons' damping isn't calculated, but taken as 0.1 eV. The transitions between bands are smeared by 0.1 eV, and their lifetimes, which would smooth peaks and dips, are left out.", "A reflectance is a flat surface's at normal incidence, and the colour is that of its mirror reflection in daylight. They and ε are means over polarisations. The film is free-standing and has that mean ε, and the sunlight is AM1.5G. The sphere is far smaller than the wavelength, and a value for a range is a mean over photon energy. The dip is the lowest clear local minimum from 390 to 750 nm, and its place is only rough.", "r²SCAN puts the filled d bands of Cu too high, so any transitions from them begin too low, in a true metal by some tenths of an eV.", "The lowest plasmon is taken as the first energy at which ε₁ rises through zero with an ε₂ under 2, or under 5 if that zero is sharp. The strongest peak of energy loss can lie far higher. Over 8 eV ε₁ often grazes zero, so the plasmon can be many eV wide, and another zero could have counted. Its energy hasn't been tested against measurement."], "structure": {"cell": {"a": 3.812, "c": 7.322}, "sites": [["Nb", "2a", 0, 0, 0], ["Ni", "2c", 0, 0.5, 0.25], ["Rh", "2d", 0, 0.5, 0.75], ["Cu", "2b", 0, 0, 0.5]], "relaxed_in": "r²SCAN", "starting_structure": "a calculated one from the Alexandria database"}, "values": {"unscreened_plasma_energy_of_free_electrons_eV": 4.68, "least_unscreened_plasma_energy_over_polarisations_eV": 4.27, "polarisation_of_plasmon_and_onset": "along c", "lowest_plasmon_eV": 12.91, "interband_onset_eV": null, "reflectance_percent": {"450 nm": 54, "550 nm": 58, "633 nm": 58, "650 nm": 58}, "permittivity_at_633_nm": {"ε1": 6.9, "ε2": 30}, "dip_in_reflectance": {"wavelength_nm": 420, "reflectance_percent": 52}, "interband_ε2": {"0.5 eV": 5.8, "0.75 eV": 13, "1 eV": 29, "1.25 eV": 40, "1.5 eV": 32, "2 eV": 29, "3 eV": 23, "5 eV": 9.8}, "colour_CIELAB": {"L*": 80, "a*": -2, "b*": 3, "C*": 4}, "sunlight_absorbed_by_an_opaque_piece_percent": 42, "daylight_through_a_10_nm_film_percent": 14, "width_of_hyperbolic_range_eV": 0.0, "absorption_of_a_small_sphere_in_water_um2_per_um3": {"400 to 700 nm": 9.2, "700 to 1350 nm": 3.3}, "mean_interband_ε2_from_800_to_2500_nm": 26}, "ground_state": {"method": "r²SCAN", "program": "dft", "energy_above_hull_meV_per_atom": 0, "magnetic_order": "none"}, "notes_on_the_results": {"notes": ["The free electrons' plasma energy is 4.68 eV (4.3 across c and 5.4 along c). The plasmon is given for light polarised along c, where the crystal conducts best. That polarisation's ε₁ first rises through zero at 0.77 eV, but with an ε₂ of 22 that is too damped to count as a plasmon. The lowest zero that is sharp, or has little loss, is the plasmon at 12.91 eV.", "Up to 8 eV, the mean ε₂ of the transitions between bands has local peaks of 40 at 1.2 eV and 26 at 3.2 eV. For light polarised along c, the ε₂ of the transitions between bands is already over 1 at 0.3 eV, the lowest energy that is looked at, so no onset is given. A clear window, in which it stays under 1 just above the plasmon, is looked for only where the plasmon lies under 5 eV.", "At 633 nm, by axis, ε is 11 + 29i across c and −1.2 + 32i along c. Depending on the polarisation, it reflects 55% across c and 62% along c, a contrast of 6 points by the unrounded values.", "The absorption of a small sphere of it in water has no strong, clear peak between 0.5 and 5 eV, but rises to 50 μm² per μm³ by 5 eV. The sphere's plasmon needs ε₁ near −3.5 and a small ε₂.", "From 3.20 eV to 3.69 eV, ε₁ is negative for one polarisation and positive for another, and that is the widest of several such stretches. But to count as hyperbolic it has to be larger in size than ε₂ in both, and no such range is 0.05 eV wide. Within that stretch it comes nearest at 3.43 eV, where ε is −3.4 + 22i across c and 4.1 + 25i along c."]}, "run_times": {"this_property": ["r²SCAN single point with independent-particle optics (4 atoms, 1,024 k-points, 67 bands, k·p interpolation between the k-points): 62 s on 4 vCPUs (AMD EPYC)."]}}